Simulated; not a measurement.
{"formula": "FeCu3", "space_group": "P4/mmm", "property": "Bader charges", "method": {"name": "r²SCAN, with Bader's analysis of the density", "program": "our DFT code", "known_error": "In our tests on over 100 crystals, our DFT code's and VASP's mean charges of an element differed by 0.01 e in the median, and by about 0.3 e at most, in perchlorates, where our DFT code's match a calculation with all the electrons."}, "notes": ["Sites are numbered by element in the order of the structure's list, and are given only where an element's atoms differ by 0.05 e or more.", "A Bader charge is not an oxidation state: in a salt it's usually smaller, and in an alloy it also counts how the atoms share the space.", "Our own script averages the atoms' charges, and gives any maximum of the density on a bond between two like atoms of a non-metal or metalloid to those atoms.", "Electrons between the atoms, as in an electride, count as an atom's unless the density has a maximum there.", "The remaining notes are on the crystal's structure and ground state.", "r²SCAN puts the magnetic metals Cr, Fe and Co too low in energy beside many of their compounds, so one that has been made can seem unstable, most of all where that element is among its competing phases.", "r²SCAN can give a metal moments that are too large, or that the real one lacks, and can choose the wrong order."], "caution": "The crystal's structure or ground state is in some doubt; see the notes after the results.", "structure": {"cell": {"a": 2.522, "c": 7.311}, "sites": [["Fe", "1a", 0, 0, 0], ["Cu", "1b", 0, 0, 0.5], ["Cu", "2h", 0.5, 0.5, 0.2542]], "relaxed_in": "r²SCAN", "starting_structure": "a calculated one from the Alexandria database"}, "values": {"mean_charges_e": {"Fe": 0.28, "Cu": -0.09}, "charges_of_unlike_sites_e": {"Cu1": -0.01, "Cu2": -0.13}, "mean_basin_volumes_Å3": {"Fe": 11.5, "Cu": 11.7}}, "ground_state": {"method": "r²SCAN", "program": "our DFT code", "energy_above_hull_meV_per_atom": 76, "magnetic_order": "antiferromagnetic", "kind_of_order_is_decided_in_this_method": false}, "notes_on_the_results": {"notes": ["The remaining notes are on the crystal's structure and ground state.", "The magnetic order is undecided, since the lowest states are too close to rank with confidence."]}, "run_times": {"this_property": ["Our DFT code, r²SCAN single point with Bader charges (8 atoms, 2,166 k-points, spin-polarised): 22 s on 16 vCPUs (AMD EPYC)."]}}